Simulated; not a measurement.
{"formula": "BaHfSe3", "space_group": "P-1", "property": "refractive index and optical absorption", "method": {"name": "r²SCAN+rVV10 by independent particles, moved to HSE06's gap, without excitons, local fields, phonons or spin–orbit coupling", "program": "dft", "known_error": "In our tests on 54 crystals with direct gaps over 1.2 eV, it missed the refractive index measured below the gap by 3% on average, while Abbe numbers were about a quarter too high, and absorption near the edge was often only half the measured."}, "notes": ["The remaining notes are on the crystal's structure and ground state.", "The ground state's two gaps alone don't show whether spin–orbit coupling has inverted the bands.", "With spin–orbit coupling a gap in r²SCAN+rVV10 is usually too narrow, unless the bands are inverted, so it needn't be nearer the real one than the gap without."], "caution": "Some of these results are doubtful; see the notes after them.", "structure": {"cell": {"a": 6.475, "b": 7.171, "c": 7.162, "alpha": 60.03, "beta": 80.44, "gamma": 89.01}, "sites": [["Ba", "2i", 0.2334, 0.6599, 0.6715], ["Hf", "1a", 0, 0, 0], ["Hf", "1d", 0.5, 0, 0], ["Se", "2i", 0.2118, 0.148, 0.1935], ["Se", "2i", 0.2265, 0.6579, 0.1565], ["Se", "2i", 0.3099, 0.188, 0.6546]], "relaxed_in": "r²SCAN+rVV10", "starting_structure": "a calculated one from the Alexandria database"}, "values": {"refractive_index_at_long_wavelengths": 3.08, "electronic_permittivity": 9.53, "refractive_index_at_589_nm": 2.46, "refractive_index_at_589_nm_by_polarisation": {"along a": 1.73, "at 59° from b": 2.81, "at 30° from c": 2.83}, "birefringence_at_long_wavelengths": 0.55, "birefringence_at_589_nm": 1.103, "abbe_number": null, "onset_of_direct_absorption_at_1_per_μm_eV": 0.66, "onset_above_band_gap_eV": 0.03, "onset_of_direct_absorption_at_10_per_μm_eV": 1.44, "direct_absorption_at_589_nm_per_μm": 7.7, "efficiency_of_an_ideal_solar_cell_0.5_μm_thick_by_direct_absorption_percent": 19.6}, "ground_state": {"method": "r²SCAN+rVV10", "program": "dft", "energy_above_hull_meV_per_atom": 43, "magnetic_order": "none"}, "notes_on_the_results": {"notes": ["Every transition is moved up by 0.35 eV, which makes the least direct gap 0.62 eV, as in HSE06. That is also its band gap.", "The transition across r²SCAN+rVV10's least direct gap, at Γ, is allowed: its Kane energy 2|p|²/m is 1.15 eV, as a mean over polarisations. That is summed over the 2 transitions within about 0.03 eV of the lowest.", "Some polarisation reaches 1 per μm at 0.63 eV, and at 1.04 eV all of them do, a spread of 0.41 eV. The first polarisation lies at 60° from b and the last at 37° from c, 76° apart.", "Up to 8 eV, the mean ε₂, smoothed, has peaks of 6.9 at 1.6 eV, 7.2 at 3.2 eV and 9.4 at 5.2 eV.", "Light of 589 nm lies above the direct gap, so the index there is the real part of a complex one, which we haven't tested and which can change fast with the wavelength. The mean index rises by 0.5818 from 656 to 486 nm, for an Abbe number of 2.5, which doesn't count, since the crystal absorbs at or near those wavelengths.", "The mean indices, the absorption, its onsets and the efficiency are from n and k averaged over the three principal polarisations, whose permittivities are the eigenvalues of the complex tensor. The electronic permittivity is the mean of those eigenvalues in the static limit, and so needn't be the mean index squared. At 589 nm the three polarisations have indices of 1.73, 2.81 and 2.83, and coefficients 4πk/λ of 16, 3.7 and 3.7 per μm. The onsets that are given for single polarisations are for linear ones, which needn't be these. Where the polarisations differ much, a real film or powder can be far from their mean, depending on its grains' size and orientation.", "Sunlight (AM1.5G) offers 61.4 mA/cm² above the band gap of 0.62 eV, of which a film 500 nm thick on a mirror, with no reflection at its front, absorbs 60.1. With only the radiative loss of a perfect absorber with that gap, a film's efficiency would be 19.6%. That is as uncertain as the absorption near the edge.", "The shift exceeds the gap that it corrects, so the strength of the absorption near the edge is uncertain.", "Spin–orbit coupling, which is left out, narrows the least direct gap by 0.15 eV, and may move the onsets by as much. The absorption at 589 nm could then be much stronger.", "The onsets share the error of HSE06's gap. In our tests on 27 semiconductors to which it gave under 1 eV, HSE06 missed the measured gap by 0.2 eV on average.", "The remaining notes are on the crystal's structure and ground state.", "The crystal lies 43 meV per atom above another structure of this formula, one from our own calculations in space group Pnma.", "In r²SCAN+rVV10, a gap as narrow as this crystal's is often half the real one, or less."]}, "run_times": {"this_property": ["HSE06 single point with band energies, 2 runs (10 atoms, 60 k-points): 36 s (bands at 7 k-points) and 38 s (bands at 4 k-points) on 16 vCPUs (AMD EPYC).", "r²SCAN+rVV10 single point with independent-particle optics, 2 runs (10 atoms, 120 k-points): 31 s (1 k-point for the optics, 34 empty bands) and 35 min (71 empty bands) on 16 vCPUs (AMD EPYC).", "Together these used 9.8 vCPU-hours."]}}